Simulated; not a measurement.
{"fragment": "SiCl3F", "formula": "SiCl3F", "face": "C54-TiSi₂(131)", "about": "Part of a network of reactions for the thermal atomic layer deposition of TiSi2 on itself. The slab was cut from the crystal at rev-vdW-DF2's lattice (a = 4.805, b = 8.267, c = 8.541 Å), and is 7.5 Å thick, with its lowest 50% of atoms held and Si and Ti outermost. In rev-vdW-DF2 its surface energy is 10% above that of the lowest face that was tried, (111), at chemical potentials midway between those of the film's equilibria with its two neighbouring solids. In rev-vdW-DF2's tests of this slab with Cl, CO and an adatom, a finer k-mesh than the energies' moved an energy of adsorption by up to 0.01 eV (0.8%), a wider cell (where the site was the same) by 0.008 eV (0.5%), and more held layers by 0.01 eV (0.7%), where the percentages are of those energies' mean size. By rev-vdW-DF2's static energies this ending would take up more Si even at the film's Si-poor limit, so a lone fragment here binds to a face that would probably be partly covered. The film is taken to be this form of the crystal, though it may grow in another, or be amorphous.", "method": "Plane-wave PAW DFT. rev-vdW-DF2 made the structures and vibrations, from starts that learned potentials proposed, and r²SCAN+rVV10, optB88-vdW and RPBE are single points on those structures. optB88-vdW is close kin to rev-vdW-DF2, so their agreement shows little, and RPBE has no dispersion, so it binds large fragments too weakly. A star marks what is adsorbed. Each fragment is alone in its cell on a clean face, where a film that grows is crowded and rough. Energies are electronic, with no zero-point energy unless they say so. The slab is Ti24Si48, with its lowest 36 atoms held, in a cell of 1.11 nm² by 25 Å, with a dipole correction. Its k-mesh is 2×2 shifted for structures and 3×3 shifted for energies, which are extrapolated from a Gaussian smearing of 0.2 eV. Each energy had a search for lower electronic states. rev-vdW-DF2's also tested for a magnet, and the other methods have spin only where it found one. Free molecules and solids were relaxed in rev-vdW-DF2 too, in cells and meshes of their own, and each method has one cutoff for them and the slab. Atoms count as bonded within 1.22 times the sum of their covalent radii plus 0.1 Å, and hollows of different stacking aren't told apart. Wavenumbers are with the slab held still, so by the reduced mass the stretch of a bond to one of its atoms is too low, by up to about half where that atom is much the lighter.", "search": "The learned potential PET-MAD relaxed 112 starts, which were made by bringing the free molecule down onto the face, so a form that lies behind a barrier isn't among them. It then tried 96 changes to the lowest. Another learned potential relaxed 144 more starts. DFT relaxed 5 of the proposed structures.", "known_errors": ["Against 9 binding energies of H, O and small molecules on Ru, Rh and Ir, derived from measurements, the mean absolute error was 0.33 eV (29% of the mean size) in rev-vdW-DF2, 0.49 (43%) in r²SCAN+rVV10, 0.33 (29%) in optB88-vdW and 0.29 (25%) in RPBE. In rev-vdW-DF2, all of them were too strong. RPBE's error is mostly that of NH₃ and two alkanes, which it binds too weakly or not at all. In rev-vdW-DF2, 7 differences between them of over 0.2 eV (0.61 on average) were 25% off, and 100% had the right sign. So rev-vdW-DF2 missed our pass mark (0.2 eV and 25%, with differences under 50% off and 85% right in sign). Trends between faces are barely tested. No measured case had a halogen, a precursor or a large ligand, or was on Mo or a compound.", "A random 75 early fragments were searched again, about three times as hard and from another seed. In rev-vdW-DF2 that found a state over 0.1 eV lower (3% of a mean formation energy) in 6 of them, by at most 0.8 eV. The larger ones among them had had about 50 to 65 starts on PET-MAD, where later ones have 112."], "adsorption_energy_eV": {"reaction": "SiCl3F(g) → SiCl3F*", "rev-vdW-DF2": -0.76, "r²SCAN+rVV10": -0.8, "optB88-vdW": -0.84, "RPBE": 0.21, "range": "1.05 eV, 161% of their mean size (0.08 eV without RPBE)", "signs": "differ, but only by RPBE's"}, "formation_energy_eV": {"reaction": "HF(g) + SiH4(g) + 3 HCl(g) → SiCl3F* + 4 H2(g)", "rev-vdW-DF2": -4.39, "r²SCAN+rVV10": -4.66, "optB88-vdW": -4.61, "RPBE": -3.01, "range": "1.65 eV, 40% of their mean size (0.27 eV without RPBE)", "signs": "agree"}, "desorption": {"about": "Whole, by detailed balance with an ideal gas, assuming that every collision sticks with no barrier, on 15 sites a nm². It may react sooner. The adsorbate's atoms vibrate harmonically on a rigid slab, with imaginary modes and those under 50 cm⁻¹ raised to that, which understates the entropy of what is loosely bound.", "°C": [200, 300, 400], "rev-vdW-DF2_zero_point_change_on_adsorbing_eV": 0.01, "free_energy_of_adsorption_at_10_Pa_eV": {"rev-vdW-DF2": [0.48, 0.73, 0.97], "r²SCAN+rVV10": [0.44, 0.68, 0.92], "optB88-vdW": [0.39, 0.64, 0.88]}, "log10_rate_constant_per_s": {"rev-vdW-DF2": [9.0, 10.2, 11.0], "r²SCAN+rVV10": [8.5, 9.8, 10.7], "optB88-vdW": [8.0, 9.4, 10.3], "range": [1.0, 0.8, 0.7]}, "unbound_at_this_structure_or_too_weakly_bound_for_a_rate_in": ["RPBE"]}, "in_rev-vdW-DF2": {"bonded": "Cl to 1 Ti (×2)", "bonds_to_the_slab_Å": {"Cl4–Ti(s)": [2.71], "Cl5–Ti(s)": [2.82]}, "own_bonds_Å": {"F1–Si2": 1.59, "Si2–Cl3": 2.01, "Si2–Cl4": 2.07, "Si2–Cl5": 2.06}, "bader_charge_e": -0.09, "bader_charges_e": {"F1": -0.83, "Si2": 2.96, "Cl3": -0.72, "Cl4": -0.75, "Cl5": -0.75}, "work_function_eV": {"clean": 4.38, "with_it": 4.01}, "d_band_centre_of_the_bonded_atoms_when_clean_eV": 0.95, "largest_move_of_a_slab_atom_Å": 0.07, "wavenumbers_cm-1": "23 34 45 53 73 98 141 159 209 253 260 384 535 604 898", "poses_and_their_eV_above_it_on_the_structures_mesh": [["Cl to 1 Ti (×2)", 0.0], ["Cl to 1 Ti (×2)", 0.05], ["F to 1 Ti", 0.06]], "structure_Å": "F1 0.00 0.00 4.90; Si2 0.30 -0.35 3.39; Cl3 1.62 -1.86 3.26; Cl4 1.09 1.40 2.62; Cl5 -1.55 -0.84 2.59; Ti(s) 1.65 1.42 -0.03; Ti(s) -1.96 -1.80 -0.02"}, "run_times": ["a search for a fragment's poses with the learned potential PET-MAD (77 atoms): 510 s on 16 vCPUs (Intel Xeon).", "relaxations with a learned potential, and not DFT (77 atoms): 26 s on one shared H100.", "rev-vdW-DF2 relaxation of a slab, 6 runs (72 to 77 atoms): 31 to 208 s each on 16 vCPUs (AMD EPYC, Intel Xeon).", "rev-vdW-DF2 single point on a slab, with a search for lower electronic states, 3 runs (72 to 77 atoms): 14 to 344 s each on 16 vCPUs (AMD EPYC, Intel Xeon).", "r²SCAN+rVV10 single point on a slab, with a search for lower electronic states, 2 runs (72 to 77 atoms): 104 to 198 s each on 16 vCPUs (AMD EPYC, Intel Xeon).", "optB88-vdW single point on a slab, with a search for lower electronic states, 2 runs (72 to 77 atoms): 31 to 100 s each on 16 vCPUs (AMD EPYC, Intel Xeon).", "RPBE single point on a slab, with a search for lower electronic states, 2 runs (72 to 77 atoms): 34 to 40 s each on 16 vCPUs (Intel Xeon).", "rev-vdW-DF2 force constants of an adsorbate by finite differences in the DFT code (77 atoms): 526 s on 16 vCPUs (AMD EPYC)."]}